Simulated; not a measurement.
{"formula": "SrCa2O3", "space_group": "P-3m1", "property": "point defect", "of": {"defect": "Ca on Sr's site"}, "method": {"name": "DD-RSH-CAM supercell at one k-point, with the atoms held where r²SCAN left them after a search in PBEsol, and corrected for its size", "program": "VASP 6.6.1, with our DFT code for the band gap and the permittivities, and pydefect 0.10.1 for the correction"}, "notes": ["Charges from +2 to −2 were calculated, in a supercell of 54 atoms whose images lie 10.4 Å apart. There, at one mean-value k-point, away from Γ, VASP relaxed 16 defect structures with PBEsol, and then, with r²SCAN, the best at each charge that the defect held. A relaxation stops, often at its first step in the second functional, once it is predicted to gain under 4 meV more in the first or 8 meV in the second, and that gain is counted. One that runs out of steps may have up to 50 meV left. The size correction (after Kumagai and Oba) uses a static permittivity of 15.2 to 15.3 by axis.", "An electron that might trap itself beside it wasn't sought. This Ca has no valence electron left to give once the defect's charge is 0, so at +2 the further holes are on the host's atoms. Only the nearest neighbours are listed, so longer bonds may be left out.", "In our tests on nine oxides of Zn, Cd or main-group metals, DD-RSH-CAM's gap was always wider than the measured one, by 0.7 eV on average. So this gap may be too wide, and levels may lie nearer one edge or both than is given.", "The remaining notes are on the crystal's structure and ground state.", "The gap in r²SCAN is typically 20 to 30% too narrow, by our tests."], "caution": "Some of these results are doubtful; see the notes after them.", "structure": {"cell": {"a": 3.474, "c": 8.536}, "sites": [["Sr", "1a", 0, 0, 0], ["Ca", "2d", "1/3", "2/3", 0.3401], ["O", "1b", 0, 0, 0.5], ["O", "2d", "1/3", "2/3", 0.8198]], "relaxed_in": "r²SCAN", "starting_structure": "a calculated one from the Open Quantum Materials Database"}, "values": {"host_band_gap_eV": 6.66, "stable_charges": null, "transition_levels": [{"charges": "+2/+1", "above_valence_band_eV": null, "below_conduction_band_eV": null}, {"charges": "+1/0", "above_valence_band_eV": null, "below_conduction_band_eV": null}]}, "ground_state": {"method": "r²SCAN", "program": "our DFT code", "energy_above_hull_meV_per_atom": 25, "magnetic_order": "none"}, "notes_on_the_results": {"notes": ["VASP then ran DD-RSH-CAM on three of the defect's structures and on the perfect cell, with the atoms held. Those are the states that were stable in r²SCAN or might become so, and the hybrid hasn't tested any other charge. The valence-band top is the perfect cell's highest level, moved by r²SCAN's step from its k-point to the true top, and the gap of 6.7 eV is DD-RSH-CAM's by our DFT code. DD-RSH-CAM's share of exact exchange falls from 100% at short range to 28% at long range, which is the inverse of the crystal's electronic permittivity, and is half way between at 0.3 Å.", "The study in r²SCAN has these doubts. A hole traps itself beside it by 0.29 eV, and in the perfect crystal by perhaps 0.26 eV, so the defect hardly binds it, and the energy and levels at a charge of +1 aren't counted. The hybrid ran only on its structures, so a level beside a charge of +1 isn't settled here either.", "As the Fermi level rises through the gap, the defect's charge seems to go from +2 to +1, then 0. (+2/+1) isn't settled, and came out 0.83 eV above the valence-band top and 5.83 eV below the conduction-band bottom. (+1/0) isn't settled, and came out 0.99 eV above the valence-band top and 5.67 eV below the conduction-band bottom. No negative state was found to be stable in the gap.", "Counting from the valence-band top, the study from r²SCAN's energies, in HSE06's gap of 5.0 eV, has (+1/0) at 0.29 eV. That puts (+1/0) 4.71 eV below HSE06's conduction-band bottom. That study's energy at a charge of +1 isn't plain r²SCAN's, whose self-interaction tends to spread a carrier. The trapped hole's energy is taken from its orbital, as calculated in the same structure without that carrier. Not all of that study's levels are settled.", "At a charge of 0, it has 6 O at 2.43 to 2.46 Å, where Sr had 6 O at 2.53 Å. At a charge of +1, with one unpaired electron and 82% of the atoms' spin on one O, it has 6 O at 2.38 to 2.48 Å, where Sr had 6 O at 2.53 Å. At a charge of +2, it has 6 O at 2.25 to 2.67 Å, where Sr had 6 O at 2.53 Å, and lies 0.4 Å off the site, and 2 O atoms have moved 1.0 Å towards the defect's site, and two O have formed a bond of 1.55 Å.", "At a charge of +2, DD-RSH-CAM leaves a force of 1.1 eV/Å, net of any in the perfect cell, on an atom, so that state might gain up to some tenths of an eV by relaxing."], "on_the_method": {"known_error": "This sort of defect wasn't checked systematically, but donors' levels deeper than 0.1 eV were 0.4 eV from measured ones on average, and anion vacancies' 0.2 eV."}}, "run_times": {"this_property": ["Our DFT code, r²SCAN DFPT permittivity and Born charges with their ground state (6 atoms, 144 k-points, further k-points of its own for the field's response): 25 s on 4 vCPUs (AMD EPYC 7R13).", "Our DFT code, RPA@r²SCAN dielectric matrix at one q-point with its ground state (6 atoms, 9 k-points, 801 empty bands, 150 eV screening cutoff): 5 s on 4 vCPUs (AMD EPYC).", "Our DFT code, DD-RSH-CAM single point (6 atoms, 81 k-points): 14 s on 16 vCPUs (Intel Xeon).", "Our DFT code, DD-RSH-CAM's screened stand-in single point with band energies (6 atoms, 81 k-points, bands at 1 k-point): 14 s on 16 vCPUs (AMD EPYC).", "Our DFT code, r²SCAN single point (6 atoms, 144 k-points): 4 s on 4 vCPUs (AMD EPYC).", "Our DFT code, HSE06 single point with band energies (6 atoms, 81 k-points, bands at 1 k-point): 15 s on 16 vCPUs (AMD EPYC).", "Our DFT code, r²SCAN single point with band energies (6 atoms, 243 k-points, bands at 4 k-points): 5 s on 4 vCPUs (AMD EPYC).", "Our DFT code, r²SCAN DFPT Γ-point phonons, permittivity and Born charges with their ground state (6 atoms, 144 k-points, further k-points of its own for the field's response): 31 s on 4 vCPUs (AMD EPYC).", "pydefect, finite-size charge corrections, 17 runs: 2 to 3 s each on 4 vCPUs, summing to 37 s.", "Its runs, timed or not, include those on the perfect crystal, and the semilocal search for the defect's structures."]}}